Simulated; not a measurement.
{"step": "Al(iPr-amd)Cl2* → Al(iPr-amd)Cl* + Cl*", "abbreviations": {"iPr-amd": "N,N'-diisopropylacetamidinate, C8H17N2"}, "face": "θ-CuAl₂(101)", "about": "Part of a network of reactions for the thermal atomic layer deposition of CuAl2 on itself. The slab was cut from the crystal at rev-vdW-DF2's lattice (a = 6.044, c = 4.870 Å), and is 6.3 Å thick, with its lowest 42% of atoms held and Al and Cu outermost. In rev-vdW-DF2 its surface energy is 20% above that of the lowest face that was tried, (001), at chemical potentials midway between those of the film's equilibria with its two neighbouring solids. In rev-vdW-DF2's tests of this slab with Cl, CO and an adatom, a finer k-mesh than the energies' moved an energy of adsorption by up to 0.03 eV (2.5%), a wider cell (where the site was the same) by 0.01 eV (1.1%), and more held layers by 0.11 eV (10.4%), where the percentages are of those energies' mean size. By rev-vdW-DF2's static energies this ending would take up more Al even at the film's Al-poor limit, so a lone fragment here binds to a face that would probably be partly covered. The film is taken to be this form of the crystal, though it may grow in another, or be amorphous.", "method": "Plane-wave PAW DFT in our DFT code. rev-vdW-DF2 made the structures and vibrations, from starts that learned potentials proposed, and r²SCAN+rVV10, optB88-vdW and RPBE are single points on those structures. optB88-vdW is close kin to rev-vdW-DF2, so their agreement shows little, and RPBE has no dispersion, so it binds large fragments too weakly. A star marks what is adsorbed. Each fragment is alone in its cell on a clean face, where a film that grows is crowded and rough. Energies are electronic, with no zero-point energy unless they say so. The slab is Al64Cu32, with its lowest 40 atoms held, in a cell of 1.88 nm² by 25 Å, with a dipole correction. Its k-mesh is 2×2 shifted for structures and 2×2 shifted for energies, which are extrapolated from a Gaussian smearing of 0.2 eV. Each energy had a search for lower electronic states. rev-vdW-DF2's also tested for a magnet, and the other methods have spin only where it found one. Wavenumbers are with the slab held still, so by the reduced mass the stretch of a bond to one of its atoms is too low, by up to about half where that atom is much the lighter. Reactants and products are each at their lowest found, and apart, from runs that aren't among those timed here. Free molecules and solids were relaxed in rev-vdW-DF2 too, in cells and meshes of their own, and each method has one cutoff for them and the slab. Atoms count as bonded within 1.22 times the sum of their covalent radii plus 0.1 Å, and hollows of different stacking aren't told apart.", "search": "The learned potential PET-MAD began 18 scans and 40 guesses with the bonds half made, and refined the lowest, which it also tried at 24 other places. Another learned potential climbed from 32 copies of the lowest tops. DFT tried 3 of the lowest paths, and a lower one may exist. Moves between sites and conformers are taken to be faster than the step. One calculator jumped between all these structures, which is the likely cause of any warning on its trajectory's energy.", "known_errors": ["Against 15 barriers of small molecules on Ru, Rh, Ir and NiAl, derived from measurements (three are those of functionals that match molecular beams, one of them RPBE), the mean absolute error was 0.41 eV (46% of the mean size) in rev-vdW-DF2, 0.50 (55%) in r²SCAN+rVV10, 0.35 (39%) in optB88-vdW and 0.16 (18%) in RPBE. On average rev-vdW-DF2 put the 7 from the gas 0.56 eV (77%) too low, the 5 splittings on the surface 0.29 eV (31%) too low and the 3 recombinations 0.28 eV (22%) too high. In rev-vdW-DF2, 29 differences between them of over 0.2 eV (0.87 on average) were 58% off, and 86% had the right sign. So rev-vdW-DF2 missed our pass mark (0.2 eV and 25%, with differences under 50% off and 85% right in sign). RPBE met it. Trends between faces are barely tested. No measured case had a halogen, a precursor or a large ligand, or was on Mo or a silicide.", "In all 26 whole reactions that were checked against tabulated enthalpies (of metal halides, carbonyls and RuO₄), all four methods put the way from the gaseous precursor to the film too far uphill, by a mean 1.6 to 1.9 eV a molecule (47% to 57% of the mean size). Their spread doesn't show this error, and how it's shared among the steps is unknown.", "A random 162 steps were searched again on PET-MAD alone, about three times as hard and from another seed. In rev-vdW-DF2 its top was over 0.1 eV lower (about 14% of a typical barrier) in 24, and that much higher in 11. Only 10 of the lower ones were converged saddles that lead to the products, and those were at most 0.5 eV lower.", "As a test of the program alone, VASP made r²SCAN+rVV10 single points on the same structures for 1099 steps of smaller fragments without spin. Its barriers differed from our DFT code's by a mean 0.004 eV (0.6% of their mean size), and by at most 0.03."], "outcome": "The top is a saddle that was converged on DFT's forces, with a negative curvature along its mode. DFT relaxations from its two sides gave the structures before and after it. Those could stop at 0.05 eV/Å, so either may be a shelf and no true minimum.", "top_above_the_reactants_eV": {"rev-vdW-DF2": 0.1, "r²SCAN+rVV10": 0.07, "optB88-vdW": 0.1, "RPBE": 0.1, "range": "0.03 eV, of values near zero (0.03 eV without RPBE)"}, "top_above_the_free_molecule_eV": {"rev-vdW-DF2": -1.03, "r²SCAN+rVV10": -1.29, "optB88-vdW": -1.14, "RPBE": 0.87, "range": "2.16 eV, 200% of their mean size (0.26 eV without RPBE)", "signs": "differ, but only by RPBE's"}, "reaction_energy_eV": {"rev-vdW-DF2": -0.26, "r²SCAN+rVV10": -0.41, "optB88-vdW": -0.23, "RPBE": -0.36, "range": "0.18 eV, 57% of their mean size (0.18 eV without RPBE)", "signs": "agree"}, "rates": {"about": "By transition-state theory, at kT/h over the highest in free energy of the top and the two sides, with no tunnelling, diffusion or count of equivalent paths. Where two fragments meet, a constant is per site, and is to be multiplied by both coverages. The adsorbate's atoms vibrate harmonically on a rigid slab, with imaginary modes and those under 50 cm⁻¹ raised to that, which understates the entropy of what is loosely bound.", "°C": [200, 300, 400], "forward": {"rev-vdW-DF2_zero_point_change_to_the_top_eV": -0.02, "rev-vdW-DF2_prefactor_over_the_top_at_300_°C_per_s": "6.2e+12", "log10_rate_constant_per_s": {"rev-vdW-DF2": [11.9, 12.1, 12.2], "r²SCAN+rVV10": [12.3, 12.4, 12.4], "optB88-vdW": [11.9, 12.1, 12.2], "RPBE": [11.9, 12.1, 12.2], "range": [0.4, 0.3, 0.2], "range_without_RPBE": [0.4, 0.3, 0.2]}}, "backward": {"rev-vdW-DF2_zero_point_change_to_the_top_eV": 0.01, "rev-vdW-DF2_prefactor_over_the_top_at_300_°C_per_s": "1.5e+12", "log10_rate_constant_per_s": {"rev-vdW-DF2": [8.3, 8.9, 9.4], "r²SCAN+rVV10": [7.1, 8.0, 8.6], "optB88-vdW": [8.6, 9.3, 9.7], "RPBE": [7.2, 8.0, 8.7], "range": [1.5, 1.3, 1.1], "range_without_RPBE": [1.5, 1.3, 1.1]}}, "from_the_gas": {"about": "Of an ideal gas that is trapped at every collision, and then either leaves or takes this step, on 15 sites a nm².", "collisions_per_site_and_s_at_10_Pa": [5200.0, 4700.0, 4400.0], "log10_chance_per_collision": {"rev-vdW-DF2": [0.0, 0.0, -0.1], "r²SCAN+rVV10": [0.0, 0.0, 0.0], "optB88-vdW": [0.0, 0.0, 0.0], "RPBE": [-16.6, -14.8, -13.6], "range": [16.6, 14.8, 13.6], "range_without_RPBE": [0.0, 0.0, 0.1]}}}, "in_rev-vdW-DF2": {"apart": {"Al(iPr-amd)Cl2*": "Al to 1 Al and 1 Cu; N to 1 Al; Cl to 1 Al", "Al(iPr-amd)Cl*": "Al to 1 Al and 1 Cu; N to 1 Al", "Cl*": "Cl to 1 Al and 1 Cu"}, "along_the_path": {"before": {"eV_against_the_top_on_the_structures_mesh": -0.03, "parting_Al1–Cl30_Å": 2.56, "bonded": "Al to 1 Al and 1 Cu; N to 1 Al; Cl to 1 Al"}, "top": {"eV_against_the_top_on_the_structures_mesh": 0.0, "parting_Al1–Cl30_Å": 3.15, "bonded": "Al to 1 Al and 1 Cu; N to 1 Al; Cl to 1 Al"}, "after": {"eV_against_the_top_on_the_structures_mesh": -0.02, "parting_Al1–Cl30_Å": 3.91, "bonded": "Al to 1 Al and 1 Cu; N to 1 Al; Cl to 1 Al and 1 Cu"}}, "at_the_top": {"bonds_to_the_slab_Å": {"Al1–Cu(s)": [2.41], "Al1–Al(s)": [2.92], "N7–Al(s)": [2.06], "Cl30–Al(s)": [2.2]}, "own_bonds_Å": {"Al1–C6": 2.45, "C2–C6": 1.49, "Al1–N7": 2.08, "C6–N7": 1.41, "N7–C8": 1.51, "C8–C10": 1.53, "C8–C14": 1.52, "Al1–N18": 1.97, "C6–N18": 1.31, "N18–C19": 1.47, "C19–C21": 1.53, "C19–C25": 1.52, "Al1–Cl29": 2.15}, "bader_charge_e": -0.55, "bader_charges_e": {"Al1": 2.08, "C2": -0.0, "C6": 0.94, "N7": -1.45, "C8": 0.3, "C10": 0.01, "C14": 0.0, "N18": -1.33, "C19": 0.34, "C21": 0.03, "C25": 0.01, "Cl29": -0.81, "Cl30": -0.82}, "work_function_eV": {"clean": 4.58, "with_it": 4.06}, "d_band_centre_of_the_bonded_atoms_when_clean_eV": -3.3, "largest_move_of_a_slab_atom_Å": 0.16, "wavenumbers_cm-1": "8i 25 42 50 54 63 73 90 100 115 126 138 145 154 172 197 214 221 234 238 263 265 275 282 314 343 376 404 431 458 494 499 562 594 636 791 829 868 895 905 915 931 935 979 1002 1040 1102 1110 1117 1142 1152 1161 1253 1292 1308 1324 1334 1338 1347 1351 1367 1372 1409 1419 1422 1426 1430 1431 1444 1449 1452 1454 1547 2860 2880 2911 2917 2933 2951 2952 2992 2994 3002 3019 3020 3025 3028 3029 3031 3049", "structure_Å": "Al1 0.00 0.00 2.02; C2 -2.48 -2.93 2.88; H3 -3.35 -2.76 2.23; H4 -2.06 -3.91 2.63; H5 -2.85 -2.95 3.92; C6 -1.49 -1.84 2.66; N7 -0.23 -2.06 2.08; C8 0.60 -3.14 2.74; H9 0.28 -4.11 2.32; C10 0.44 -3.15 4.26; H11 -0.57 -3.43 4.59; H12 1.14 -3.88 4.68; H13 0.69 -2.16 4.68; C14 2.07 -2.92 2.38; H15 2.65 -3.82 2.61; H16 2.20 -2.70 1.31; H17 2.48 -2.07 2.94; N18 -1.68 -0.57 2.89; C19 -2.94 -0.03 3.42; H20 -3.78 -0.64 3.03; C21 -2.91 -0.13 4.95; H22 -3.85 0.27 5.37; H23 -2.08 0.47 5.35; H24 -2.80 -1.16 5.30; C25 -3.12 1.41 2.97; H26 -2.34 2.06 3.40; H27 -3.06 1.50 1.88; H28 -4.10 1.79 3.29; Cl29 1.53 0.41 3.47; Cl30 -0.02 3.14 2.19; Cu(s) -0.53 0.34 -0.31; Al(s) -0.31 -2.11 0.02; Al(s) -0.56 2.86 0.08"}}, "notes": ["Whatever has over nine atoms other than H is in a wider cell than the rest. Each energy is taken against its own cell's clean slab.", "In RPBE the reactant lies above the free molecule at this structure, so that method's rates here mean little.", "No barrier was sought between the gas and its adsorbed state."], "run_times": ["a search for a fragment's poses with the learned potential PET-MAD (126 atoms): 1,332 s on 16 vCPUs (AMD EPYC).", "a search for a step's saddles with the learned potential PET-MAD (126 atoms): 921 s on 16 vCPUs (Intel Xeon).", "rev-vdW-DF2 search for a saddle and its ends in our DFT code, with the learned potential PET-MAD choosing the steps (126 atoms): 796 s on 16 vCPUs (AMD EPYC).", "rev-vdW-DF2 relaxation of a slab in our DFT code (96 atoms): 142 s on 16 vCPUs (Intel Xeon).", "rev-vdW-DF2 single point on a slab in our DFT code, with a search for lower electronic states, 3 runs (96 to 126 atoms): 40 to 200 s each on 16 vCPUs (AMD EPYC, Intel Xeon).", "r²SCAN+rVV10 single point on a slab in our DFT code, with a search for lower electronic states, 2 runs (96 to 126 atoms): 136 to 297 s each on 16 vCPUs (Intel Xeon).", "optB88-vdW single point on a slab in our DFT code, with a search for lower electronic states, 2 runs (96 to 126 atoms): 31 to 74 s each on 16 vCPUs (AMD EPYC).", "RPBE single point on a slab in our DFT code, with a search for lower electronic states, 2 runs (96 to 126 atoms): 27 to 127 s each on 16 vCPUs (AMD EPYC, Intel Xeon).", "searches for saddles and their ends with a learned potential, and not DFT (126 atoms): 24 s on one shared H100.", "rev-vdW-DF2 force constants of an adsorbate by finite differences in our DFT code, 5 runs (126 atoms): 797 to 1,115 s each on 16 vCPUs (AMD EPYC, Intel Xeon)."]}